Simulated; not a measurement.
{"reaction": "ReO3Et → ReO3 + Et", "what": "Loss of Et from ethyltrioxorhenium as a radical, in the gas", "ligands": {"Et": "ethyl"}, "about": "Each species is calculated as one uncharged molecule in vacuum, in its lowest form found, whatever its form in a real solid, liquid or vapour. Molecules are chosen to fill series, and some have never been made.", "series": ["Loss of X from ReO3X as a radical, in the gas"], "method": {"program": "The DFT code, in Gaussian basis sets, with all electrons and scalar relativity (X2C).", "structures": "Shapes, conformers and spins were searched with the learned potential OrbMol-v2. The lowest few of each spin were then relaxed in PBE0-D3(BJ), which also gave the harmonic vibrations. That used x2c-TZVPPall on C and H, and the energies' basis on other atoms.", "energies": "Single points on those structures, each with a search for lower electronic states, in x2c-TZVPPall (quadruple zeta from K on) with added diffuse functions, and with no counterpoise correction. Open shells are unrestricted, and so is a singlet where that lowers it. Each species has the spin that is lowest in ωB97M-V, which is the main method. ωB97M(2) is a double hybrid. Its second-order term can fail badly for a partly filled d shell, above all in the first row.", "CCSD(T)": "On restricted Hartree–Fock orbitals, in x2c-TZVPPall, plus MP2's change on going to x2c-QZVPPall with added diffuse functions. Hf to Hg instead have cc-pwCVTZ-PP and cc-pwCVQZ-PP, with core potentials. The valence is correlated, with any shells just under it, and the rest is frozen. It isn't extrapolated to a complete basis.", "thermal_terms": "An ideal gas at 1 bar, of rigid rotors with PBE0-D3(BJ)'s unscaled harmonic vibrations. The entropy of modes under about 100 cm⁻¹ is damped by Grimme's formula. Only one conformer counts, so entropies and free energies of floppy molecules are rough. All the methods share these terms, and the spin–orbit shift.", "charges_and_bond_orders": "Intrinsic charges and spin populations come from the DFT code's own form of intrinsic atomic orbitals, and bond orders are Wiberg–Mayer indices in similar orbitals.", "spin_orbit_coupling": "Its shift is that of self-consistent two-component PBE0, in a triple-zeta basis with spin–orbit core potentials on heavy atoms. A light degenerate radical has its first-order lowering instead, and a free F, Cl or Br atom has its hydride's shift plus that lowering (an atom's from the DFT code's built-in PBE atom)."}, "check_against_measurements": "On 30 measured transition metals' bond enthalpies (nearly all to F, Cl or methyl, and none of them to Zr or Hf), ωB97M-V is off by a mean of 18 kJ/mol (4.8%), and passes the marks that were set beforehand. Its changes between like molecules are 23% off, and 47 of the 49 clear ones have the right sign. The other methods' mean errors are PBE0-D3(BJ) 3.7%, r²SCAN-D4 6.2%, ωB97M(2) 5.3%, CCSD(T) 3.8% on 25. CCSD(T)'s leaves out 1 case with a free Cu atom or opposed spins, withheld by a rule made after this check showed that such values can be far off.", "check_of_the_search": "Of 139 random reactions that were searched again, with 2.5 times the effort and other random starts, 0 of 263 species and 2 of 32 saddles came out over 4 kJ/mol lower. The largest fall in a barrier was 41 kJ/mol (13%). The reaction enthalpies moved by a mean of 0.1 kJ/mol (0.04%). That leaves out 1 whose repeat hadn't ended.", "products_less_reactants": {"enthalpy_at_298_K_kJ_per_mol": {"ωB97M-V": 320.2, "PBE0-D3(BJ)": 322.1, "r²SCAN-D4": 314.2, "ωB97M(2)": 331.4, "CCSD(T)": 324.1}, "agreement": "The 5 values agree on its sign. They span 17 kJ/mol, or 5% of ωB97M-V's.", "its_parts_kJ_per_mol": {"ωB97M-V electronic energy": 334.2, "spin–orbit shift": -0.8, "PBE0-D3(BJ) zero-point energy": -17.4, "heating to 298 K": 4.2}, "PBE0-D3(BJ)_entropy_at_298_K_J_per_mol_K": 188, "ωB97M-V_Gibbs_energy_at_1_bar_kJ_per_mol": {"298 K": 264, "500 K": 226, "700 K": 188}, "D3(BJ)_dispersion's_part_of_PBE0's_value_kJ_per_mol": 11.4}, "the_broken_bond_in_PBE0-D3(BJ)": {"ligand": "Et", "distances_Å": {"Re–C": 2.073}, "bond_order": 0.83, "relaxed_force_constant_N_per_m": 255, "ligand's_intrinsic_charge_e": -0.17, "ligand's_Bader_charge_e": -0.16, "electronic_energy_to_part_the_unrelaxed_fragments_kJ_per_mol": 365, "their_relaxation_afterwards_kJ_per_mol": {"the rest": -1, "the ligand": -27}}, "ceilings_on_the_rate": {"method": "A rough ceiling, as no path was searched: the equilibrium constant, times the rate at which the two products would rejoin if every collision of hard spheres 5 Å across did so, and at most kT/h. A barrier to rejoining, a change of spin or the need to line up makes the real rate lower, perhaps by powers of ten. It's the forward rate alone, in the high-pressure limit, so a small molecule at a reactor's pressure can be far slower, and a surface far faster. The rates aren't checked against measurements, and an error of 10 kJ/mol changes one 8-fold at 300 °C. The methods share their entropies, whose error can be tenfold too, and isn't in the spread.", "200 °C": {"log10_of_the_rate_per_s": {"ωB97M-V": -15.6, "PBE0-D3(BJ)": -15.8, "r²SCAN-D4": -15.0, "ωB97M(2)": -16.9, "CCSD(T)": -16.0}, "spread_across_methods_in_powers_of_ten": 1.9, "in_ωB97M-V": {"set_by": "the products' parting", "ΔH_kJ_per_mol": 320, "log10_of_the_prefactor_of_exp(−ΔH/RT)_per_s": 19.7}}, "300 °C": {"log10_of_the_rate_per_s": {"ωB97M-V": -9.5, "PBE0-D3(BJ)": -9.7, "r²SCAN-D4": -8.9, "ωB97M(2)": -10.5, "CCSD(T)": -9.8}, "spread_across_methods_in_powers_of_ten": 1.6, "in_ωB97M-V": {"set_by": "the products' parting", "ΔH_kJ_per_mol": 319, "log10_of_the_prefactor_of_exp(−ΔH/RT)_per_s": 19.6}}, "400 °C": {"log10_of_the_rate_per_s": {"ωB97M-V": -5.2, "PBE0-D3(BJ)": -5.3, "r²SCAN-D4": -4.7, "ωB97M(2)": -6.1, "CCSD(T)": -5.5}, "spread_across_methods_in_powers_of_ten": 1.3, "in_ωB97M-V": {"set_by": "the products' parting", "ΔH_kJ_per_mol": 318, "log10_of_the_prefactor_of_exp(−ΔH/RT)_per_s": 19.5}}}, "species": [{"species": "ReO3Et", "name": "ethyltrioxorhenium", "formula": "C2H5O3Re", "spin": "singlet", "starts_relaxed": {"by the learned potential": 16, "by DFT, until clearly higher": 1}, "in_PBE0-D3(BJ)": {"bonds_to_the_centre": [{"ligand": "O", "count": 3, "distances_Å": {"Re–O": 1.692}, "bond_order": 1.61, "relaxed_force_constant_N_per_m": 915, "ligand's_intrinsic_charge_e": -0.6}, {"ligand": "Et", "count": 1, "distances_Å": {"Re–C": 2.073}, "bond_order": 0.83, "relaxed_force_constant_N_per_m": 255, "ligand's_intrinsic_charge_e": -0.17}], "angles_degrees": {"C–Re–O": [105, 106], "O–Re–O": [113]}, "centre's_charge_e": {"intrinsic": 1.96, "Bader": 2.68}, "dipole_moment_D": 3.55, "highest_filled_level_eV": -9.42, "orbital_gap_eV": 6.66, "zero_point_energy_kJ_per_mol": 196.9, "entropy_at_298_K_J_per_mol_K": 366, "strongest_harmonic_infrared_bands_[cm⁻¹,km/mol]": [[1026, 314], [1044, 24], [1071, 31], [1491, 16], [3052, 21]], "atoms_Å": "Re 0.000 0.000 0.000; O -1.375 -0.117 -0.978; O 1.410 -0.552 -0.755; O 0.178 1.516 0.729; C 0.830 -1.347 2.566; C -0.319 -1.317 1.569; H 0.605 -2.054 3.368; H 1.761 -1.662 2.094; H 0.993 -0.369 3.019; H -0.490 -2.294 1.107; H -1.260 -1.004 2.033"}}, {"species": "ReO3", "name": "rhenium trioxide", "formula": "O3Re", "spin": "doublet", "⟨S²⟩_in_ωB97M-V": 0.754, "starts_relaxed": {"by the learned potential": 16, "by DFT, until clearly higher": 5}, "in_PBE0-D3(BJ)": {"bonds_to_the_centre": [{"ligand": "O", "count": 3, "distances_Å": {"Re–O": 1.691}, "bond_order": 1.67, "relaxed_force_constant_N_per_m": 907, "ligand's_intrinsic_charge_e": -0.6}], "angles_degrees": {"O–Re–O": [115]}, "centre's_charge_e": {"intrinsic": 1.79, "Bader": 2.48}, "centre's_intrinsic_spin_population": 0.97, "dipole_moment_D": 1.92, "highest_filled_level_eV": -8.9, "orbital_gap_eV": 3.92, "zero_point_energy_kJ_per_mol": 23.7, "entropy_at_298_K_J_per_mol_K": 299, "strongest_harmonic_infrared_bands_[cm⁻¹,km/mol]": [[189, 18], [332, 2], [1021, 354], [1072, 7]], "atoms_Å": "Re 0.000 0.000 0.000; O 0.429 0.712 -1.473; O 1.288 -0.631 0.896; O -1.385 -0.969 -0.046"}}, {"species": "Et", "name": "ethyl radical", "formula": "C2H5", "smiles": "[CH2]C", "spin": "doublet", "⟨S²⟩_in_ωB97M-V": 0.753}], "run_times": ["search over shapes, conformers and spins, with the learned potential OrbMol-v2, 3 runs (4 to 11 atoms): 14 to 41 s each on 4 vCPUs (AMD EPYC, Intel Xeon).", "PBE0-D3(BJ) relaxations and vibrations, in the DFT code (11 atoms): 169 s on 8 vCPUs (AMD EPYC).", "single points in four functionals, with PBE0's charges and bond orders, in the DFT code (11 atoms): 114 s on 8 vCPUs (AMD EPYC).", "PBE0-D3(BJ) relaxations and vibrations, in the DFT code, 2 runs (4 to 7 atoms): 20 to 353 s each on 4 vCPUs (AMD EPYC).", "single points in four functionals, with PBE0's charges and bond orders, in the DFT code, 2 runs (4 to 7 atoms): 19 to 35 s each on 4 vCPUs (AMD EPYC).", "PBE0 single points without and with spin–orbit coupling, in the DFT code, 3 runs (4 to 11 atoms): 6 to 13 s each on 4 vCPUs (AMD EPYC).", "CCSD(T) in a triple-zeta basis, and MP2 in a quadruple-zeta one, in the DFT code (11 atoms): 99 s on 16 vCPUs (AMD EPYC).", "CCSD(T) in a triple-zeta basis, and MP2 in a quadruple-zeta one, in the DFT code (4 atoms): 109 s on 8 vCPUs (AMD EPYC).", "CCSD(T) in a triple-zeta basis, and MP2 in a quadruple-zeta one, in the DFT code (7 atoms): 9 s on 4 vCPUs (AMD EPYC).", "PBE0-D3(BJ) single points of the two unrelaxed fragments, in the DFT code (4 atoms): 8 s on 4 vCPUs (AMD EPYC)."]}